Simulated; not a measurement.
{"material": "Pb(111) on Nb₂C(01−11) (anti-CdI₂ structure)", "family": "metal films on conducting carbides and nitrides", "design": {"metal": "Pb(111)", "substrate": "Nb2C(01-11)"}, "interface": "Pb(111) on Nb₂C(01−11) (anti-CdI₂ structure)", "metal_structure": "fcc", "model": "A clean film on a clean face, at 0 K. It is strained to a common cell with at least six of its atoms to a layer, and never to a smaller one or a multiple of that, even where the two lattices match, so it usually meets the face at many different sites. The work of adhesion is the work to part them, or twice the metal's surface energy if that is less. The contact angle follows from it by the Young–Dupré equation.", "method": "r²SCAN+rVV10 with PAW at 450 eV, in the DFT code. The learned potential PET-MAD searched for the face's reconstruction and the film's placing, and DFT relaxed the lowest that it found, with the ceramic's lower half held and the film's outer layers rigid. There is no dipole correction. Each material's crystal and surface energy, and an insulator's band edges, were calculated once beforehand, and aren't among this design's timed runs.", "check_against_measurements": {"summary": "The work of adhesion was compared with published wetting, mostly read at second hand (Samsonov 1980, Xiao 1996, Nicholas 1998, Frage 2002, and others). Nearly all is of liquid drops, whose works were divided by 0.78, the median ratio of the liquids' measured tensions to the calculated surface energies. Only six pairs on these crystals were scored, too few for a verdict. Changes between Ag, Cu, Co and Ni on TiN were 0.89 J/m² off, against 1.68 for predicting none. The one change of substrate was 2.7 J/m² off, against a single doubtful angle for Co on ZrN, so the least change is supported only for a change of metal. On TiN and TiC, Ag, Cu, Co and Sn came out 0.5 to 1.2 J/m² too high. Pairs that reacted in the laboratory or were disputed were left out, though some are allowed here, such as Co on TiC. The angle was not scored, and the height is unchecked. Those six are all on the rock salt structure. Two that were found later, Cu on Mo₂C and Ag on Ti₂SnC, were missed by 0.1 and 0.2 J/m². The second was calculated to wet fully, so its value is just twice silver's surface energy. The other structures are unchecked, as are films of Sb, Bi and compounds.", "properties": {"work of adhesion": {"bar": "missed, with an error in a change of 1.30 J/m² where at most 0.45 was allowed, on 4 independent changes where 8 were needed", "least_change_taken_as_resolved": "1.5 J/m²"}}}, "work_of_adhesion_J_per_m2": 0.93, "work_to_part_J_per_m2": 1.85, "work_to_part_before_sides_relax_J_per_m2": 2.34, "work_to_part_by_PET_MAD_J_per_m2": 1.56, "given_back_as_sides_relax_J_per_m2": {"film": 0.39, "ceramic": 0.1}, "contact_angle_degrees": 0, "metal_surface_energy_J_per_m2": 0.47, "ceramic_surface_energy_mean_of_both_faces_J_per_m2": 2.74, "first_layer_above_highest_ceramic_atom_angstrom": 2.41, "first_layer_to_nearest_ceramic_atom": {"Pb–Nb": {"least_angstrom": 2.9, "mean_angstrom": 3.04, "film_atoms": 7, "film_atoms_near_the_least": 6, "near_means_within_angstrom": 0.35}, "Pb–C": {"least_angstrom": 2.62, "mean_angstrom": 3.13, "film_atoms": 7, "film_atoms_near_the_least": 3, "near_means_within_angstrom": 0.35}}, "in_the_top_angstrom_of_a_cell_of_the_bare_face": "1 C and 2 Nb", "area_angstrom2": 70.8, "film_principal_strains": [-0.0064, -0.042], "angle_as_laid_between_film_shortest_in_plane_bond_and_face_shortest_repeat_degrees": 13.6, "k_mesh": [5, 2, 1], "crystals": ["Nb₂C is indexed in P-3m1, with a = 3.127 Å, c = 4.972 Å, as DFT relaxed it. It started from the Materials Project's entry mp-2318, which PET-MAD relaxed first."], "structure_relaxed_by_PET_MAD": {"cell_angstrom": [[1.563, 5.661, 0.0], [-10.944, 5.661, 0.0], [0.0, 0.0, 30.075]], "elements": ["Nb", "Nb", "Nb", "Nb", "C", "C", "C", "C", "Nb", "Nb", "Nb", "Nb", "Nb", "Nb", "Nb", "Nb", "C", "C", "C", "C", "Nb", "Nb", "Nb", "Nb", "Nb", "Nb", "Nb", "Nb", "C", "C", "C", "C", "Nb", "Nb", "Nb", "Nb", "Nb", "Nb", "Nb", "Nb", "C", "C", "C", "C", "Nb", "Nb", "Nb", "Nb", "Pb", "Pb", "Pb", "Pb", "Pb", "Pb", "Pb", "Pb", "Pb", "Pb", "Pb", "Pb", "Pb", "Pb", "Pb", "Pb", "Pb", "Pb", "Pb", "Pb", "Pb", "Pb", "Pb", "Pb", "Pb", "Pb", "Pb", "Pb"], "positions_angstrom": [[-6.254, 6.728, 5.521], [-3.127, 6.728, 5.521], [-9.381, 6.728, 5.521], [-1.564, 1.067, 5.521], [-7.818, 8.199, 5.5], [-4.691, 8.199, 5.5], [-0.0, 2.538, 5.5], [-3.127, 2.538, 5.5], [-6.254, 9.68, 5.826], [-4.69, 4.019, 5.826], [-9.38, 9.68, 5.826], [-1.563, 4.019, 5.826], [-7.817, 8.012, 7.8], [-4.69, 8.012, 7.8], [0.0, 2.35, 7.8], [-3.126, 2.35, 7.8], [-6.254, 9.547, 7.972], [-4.69, 3.886, 7.972], [-9.381, 9.547, 7.972], [-1.563, 3.886, 7.972], [-9.381, 5.413, 8.168], [-6.254, 5.413, 8.168], [0.0, 5.413, 8.168], [-3.127, 5.413, 8.168], [-6.255, 9.326, 10.164], [-4.691, 3.662, 10.174], [-9.379, 9.325, 10.171], [-1.564, 3.664, 10.174], [-9.392, 5.194, 10.367], [-6.263, 5.192, 10.362], [-0.007, 5.19, 10.374], [-3.133, 5.185, 10.386], [-7.832, 6.719, 10.48], [-4.698, 6.708, 10.488], [-0.016, 1.057, 10.485], [-1.575, 6.707, 10.493], [-9.382, 5.05, 12.521], [-6.284, 5.042, 12.51], [0.006, 5.031, 12.532], [-3.143, 5.026, 12.56], [-7.859, 6.539, 12.715], [-4.74, 6.528, 12.719], [-0.025, 0.886, 12.684], [-1.599, 6.546, 12.703], [-6.311, 7.987, 12.859], [-3.183, 7.994, 12.888], [-9.435, 8.007, 12.909], [-1.614, 2.336, 12.906], [-9.012, 10.282, 15.229], [-6.441, 12.746, 15.542], [-5.49, 9.59, 15.242], [-12.224, 11.324, 15.31], [-9.678, 13.664, 15.61], [-14.036, 17.736, 15.368], [-12.922, 14.627, 15.409], [-6.23, 12.836, 18.799], [-5.334, 9.596, 18.417], [-2.896, 12.057, 18.807], [-9.576, 13.642, 18.755], [-7.127, 16.034, 18.418], [-12.932, 14.495, 18.595], [-10.486, 16.897, 18.71], [-5.579, 14.788, 21.715], [-4.686, 11.553, 21.715], [-3.792, 8.318, 21.715], [-8.929, 15.597, 21.715], [-8.036, 12.362, 21.715], [-12.28, 16.406, 21.715], [-11.386, 13.171, 21.715], [-6.622, 11.014, 24.575], [-4.165, 13.44, 24.575], [-3.271, 10.205, 24.575], [-9.972, 11.823, 24.575], [-7.515, 14.249, 24.575], [-11.759, 18.293, 24.575], [-10.865, 15.058, 24.575]]}, "structure_relaxed_by_DFT": {"cell_angstrom": [[1.563, 5.661, 0.0], [-10.944, 5.661, 0.0], [0.0, 0.0, 30.075]], "elements": ["Nb", "Nb", "Nb", "Nb", "C", "C", "C", "C", "Nb", "Nb", "Nb", "Nb", "Nb", "Nb", "Nb", "Nb", "C", "C", "C", "C", "Nb", "Nb", "Nb", "Nb", "Nb", "Nb", "Nb", "Nb", "C", "C", "C", "C", "Nb", "Nb", "Nb", "Nb", "Nb", "Nb", "Nb", "Nb", "C", "C", "C", "C", "Nb", "Nb", "Nb", "Nb", "Pb", "Pb", "Pb", "Pb", "Pb", "Pb", "Pb", "Pb", "Pb", "Pb", "Pb", "Pb", "Pb", "Pb", "Pb", "Pb", "Pb", "Pb", "Pb", "Pb", "Pb", "Pb", "Pb", "Pb", "Pb", "Pb", "Pb", "Pb"], "positions_angstrom": [[-6.254, 6.728, 5.521], [-3.127, 6.728, 5.521], [-9.381, 6.728, 5.521], [-1.564, 1.067, 5.521], [-7.818, 8.199, 5.5], [-4.691, 8.199, 5.5], [-0.0, 2.538, 5.5], [-3.127, 2.538, 5.5], [-6.254, 9.68, 5.826], [-4.69, 4.019, 5.826], [-9.38, 9.68, 5.826], [-1.563, 4.019, 5.826], [-7.817, 8.012, 7.8], [-4.69, 8.012, 7.8], [0.0, 2.35, 7.8], [-3.126, 2.35, 7.8], [-6.254, 9.547, 7.972], [-4.69, 3.886, 7.972], [-9.381, 9.547, 7.972], [-1.563, 3.886, 7.972], [-9.381, 5.413, 8.168], [-6.254, 5.413, 8.168], [0.0, 5.413, 8.168], [-3.127, 5.413, 8.168], [-6.253, 9.342, 10.156], [-4.691, 3.676, 10.165], [-9.378, 9.34, 10.16], [-1.566, 3.677, 10.165], [-9.393, 5.217, 10.35], [-6.264, 5.214, 10.354], [-0.009, 5.211, 10.359], [-3.135, 5.206, 10.374], [-7.832, 6.751, 10.498], [-4.699, 6.739, 10.508], [-0.019, 1.091, 10.508], [-1.58, 6.739, 10.517], [-9.381, 5.075, 12.495], [-6.287, 5.068, 12.498], [0.016, 5.055, 12.507], [-3.142, 5.05, 12.534], [-7.86, 6.558, 12.71], [-4.738, 6.541, 12.721], [-0.021, 0.9, 12.694], [-1.589, 6.549, 12.71], [-6.315, 8.011, 12.876], [-3.184, 8.004, 12.902], [-9.434, 8.024, 12.92], [-1.606, 2.349, 12.93], [-9.008, 10.244, 15.154], [-6.425, 12.738, 15.527], [-5.448, 9.585, 15.182], [-12.217, 11.347, 15.282], [-9.644, 13.628, 15.586], [-14.026, 17.729, 15.339], [-12.865, 14.631, 15.331], [-6.183, 12.836, 18.79], [-5.304, 9.591, 18.302], [-2.858, 12.072, 18.806], [-9.521, 13.659, 18.694], [-7.091, 16.039, 18.301], [-12.898, 14.516, 18.451], [-10.445, 16.936, 18.754], [-5.584, 14.784, 21.62], [-4.69, 11.549, 21.62], [-3.797, 8.314, 21.62], [-8.934, 15.592, 21.62], [-8.04, 12.358, 21.62], [-12.284, 16.401, 21.62], [-11.391, 13.166, 21.62], [-6.626, 11.01, 24.48], [-4.169, 13.436, 24.48], [-3.276, 10.201, 24.48], [-9.976, 11.818, 24.48], [-7.519, 14.245, 24.48], [-11.763, 18.288, 24.48], [-10.87, 15.053, 24.48]]}, "work_of_adhesion_is_capped": "The calculated work to part is larger than the metal's own work of cohesion, so the work of adhesion is the latter. The work to part is the interface's, and a margin of under about 0.1 J/m² doesn't settle which would break first.", "run_times": ["search of a film's placings with PET-MAD (76 atoms): 36 s on 16 vCPUs (Intel Xeon).", "r²SCAN+rVV10 relaxation of a slab, 5 runs (28 to 76 atoms): 23 to 319 s each on 16 vCPUs (AMD EPYC)."]}